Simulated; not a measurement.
{"formula": "MgBi2", "space_group": "P4/nmm", "property": "relaxed structure and formation energy", "method": {"name": "r²SCAN+rVV10", "program": "our DFT code", "known_error": "On layered crystals in our tests, it missed measured formation enthalpies by 0.08 eV per atom and volumes by 1.9% on average. Its competing phases and elements may have used any of our builds. Put on one zero, their energies agreed within 0.13 meV per atom in nine of ten, but about one magnetic run in fifty ended in another state."}, "notes": ["The values with spin–orbit coupling rest on a further run, with no atom moved. All the others leave it out. In our tests on six compounds, our DFT code and VASP differed by 0.01 eV per atom on average in the coupling's effect on the formation energy.", "The hull is built from a list of measured and predicted phases of these elements, in the same method. Most of those were relaxed by a learned potential and then loosely by DFT, which in a few left the potential's cell as it was.", "Without spin–orbit coupling, which lowers free atoms of Tl, Pb, Bi and Po, the cohesive energy is too high.", "A label such as Bi1 counts that element's sites, in the structure's order.", "The formation energy is relative to hcp Mg and rhombohedral Bi."], "structure": {"origin_choice": 2, "cell": {"a": 4.585, "c": 8.731}, "sites": [["Mg", "2c", 0.25, 0.25, 0.2355], ["Bi", "2a", 0.75, 0.25, 0], ["Bi", "2c", 0.25, 0.25, 0.5629]], "relaxed_in": "r²SCAN+rVV10", "before_relaxation": {"source": "a calculated one from the Alexandria database", "space_group": "P4/nmm", "origin_choice": 2, "cell": {"a": 4.615, "c": 8.874}, "sites": [["Mg", "2c", 0.25, 0.25, 0.2401], ["Bi", "2a", 0.75, 0.25, 0], ["Bi", "2c", 0.25, 0.25, 0.5683]]}}, "values": {"formation_energy_eV_per_atom": -0.029, "energy_above_hull_meV_per_atom": 144, "cohesive_energy_eV_per_atom": 2.33, "band_gap_eV": 0.0, "states_at_fermi_level_per_eV_per_atom": null, "unenhanced_sommerfeld_coefficient_mJ_per_K2_per_mol_of_atoms": null, "density_g_per_cm3": 8.0, "volume_Å3_per_atom": 30.59, "magnetic_order": "none", "formation_energy_with_spin_orbit_eV_per_atom": -0.013, "band_gap_with_spin_orbit_eV": 0.0, "states_at_fermi_level_with_spin_orbit_per_eV_per_atom": null, "dimensions_of_bonding": 2, "is_polar": false, "nearest_neighbours_Å": {"Mg–Bi": 2.86}, "neighbours": {"Mg": "9 Bi (1 at 2.86, 4 at 3.08 and 4 at 3.69 Å)", "Bi1": "4 Mg at 3.08 Å and 4 Bi at 3.24 Å", "Bi2": "5 Mg (1 at 2.86 and 4 at 3.69 Å) and 4 Bi at 3.42 Å"}, "lowest_mixture_of_other_formulas": [{"formula": "Mg3Bi2", "space_group": "P-3m1", "share_of_atoms": 0.556, "formation_energy_eV_per_atom": -0.31, "structure_is_from": "the Materials Project"}, {"formula": "Bi", "share_of_atoms": 0.444}], "energy_above_that_mixture_meV_per_atom": 144}, "notes_on_the_results": {"notes": ["DFT reaches this structure both by itself and after a learned potential has taken the relaxation's first steps. No distortion of lower symmetry was looked for, except any that an order of spins or orbitals brings, so the crystal may be unstable against one.", "The strongest bonds, judged by their lengths, form layers, and the shortest contact between those is Bi–Bi at 3.42 Å. The longer bonds between the layers would make it count as three-dimensional if all were about 0.1 Å shorter, so calling it layered says little about how firmly the layers hold.", "Another structure of this formula, one from the Materials Project in space group C2/m, lies 33 meV per atom below the crystal. That structure has a formation energy of −0.062 eV per atom and 29.0 Å³ per atom, and is listed with 6 atoms in its primitive cell. On its own mesh of k-points, that structure's gap is zero in r²SCAN+rVV10.", "No moments survive from a start with parallel spins.", "Its electrons could fill whole bands, but these overlap the next by at least 0.78 eV.", "No value is given for the states at the Fermi level or the Sommerfeld coefficient, since the k-mesh may be too coarse for them."]}, "run_times": {"relaxation_and_ground_state": ["The learned potential PET-MAD, first guess at the structure, which DFT may not use (6 atoms): 9 s on 4 vCPUs (Intel Xeon).", "Our DFT code, r²SCAN+rVV10 single point, 4 runs (6 atoms): from 10 s (192 k-points, light settings) to 16 s (192 k-points, spin-polarised, light settings) on 4 vCPUs (Intel Xeon), summing to 51 s.", "Our DFT code, r²SCAN+rVV10 relaxation, 3 runs (6 atoms): from 12 s (72 k-points, 4 steps) to 22 s (192 k-points, 6 steps) on 4 vCPUs (Intel Xeon), summing to 55 s.", "Our DFT code, r²SCAN+rVV10 relaxation (6 atoms, 486 k-points, 6 steps): 16 s on 16 vCPUs (Intel Xeon).", "Our DFT code, r²SCAN+rVV10 single point with band energies (6 atoms, 294 k-points, bands at 126 k-points): 9 s on 16 vCPUs (Intel Xeon).", "Our DFT code, r²SCAN+rVV10 single point with density of states (6 atoms, 128 k-points, 1,024-point k-mesh for the density of states): 16 s on 4 vCPUs (Intel Xeon).", "Our DFT code, r²SCAN+rVV10+SOC single point with density of states (6 atoms, 128 k-points, 1,024-point k-mesh for the density of states): 15 s on 16 vCPUs (Intel Xeon).", "Together these used 19 vCPU-minutes."]}}